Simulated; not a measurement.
{"formula": "BaLuCuSe3", "space_group": "Cmcm", "property": "orbital make-up of the electronic states", "method": {"name": "r²SCAN+rVV10, with Löwdin's projections of the states", "program": "our DFT code", "known_error": "In our tests on 61 crystals, our DFT code and VASP agreed within 0.05 eV on a centre and 1 point on a share nine times in ten, but another choice of orbitals often changes a share by 10 to 60% of itself, and typically moves a centre by 0.1 eV, or by 0.3 for an early metal's d and 0.7 for a metal's p."}, "notes": ["Our DFT code projects the states on free atoms' orbitals, made orthogonal by Löwdin's method, and our own script averages over energy, so counts and shares are approximate.", "A shell's centre is the mean energy of the middle 80% of its filled states, over all its element's atoms, and its marks are the means around their 10% and 90% points. Its count includes its share of the bonds, so a formally empty shell has one too.", "Energies are from the valence-band top, and states are counted down to −12 eV, or −17 for Ba 5p, Lu 5d and Se 4p. A shell may have gaps between its marks, so its centre is a mean and needn't be a level. Weight in a distant band can pull a mark far out, and the centre too.", "The shares of the highest filled and the lowest empty state are means over any states that are degenerate with them. Those within 0.3 eV can differ, since a flatter band nearby can outweigh that state.", "The rest of the states lies in shells that aren't named, such as most elements' outer s, or in no orbital, as between the atoms. Most metals' empty p shells aren't projected on, so their neighbours' counts and shares take in part of that weight.", "The empty d shell of Ba is projected on for the shares, and not for the counts.", "The d shells of Ba and Lu are wide enough to take in part of the neighbours' states, so their weight in the filled states can be too high.", "r²SCAN puts Lu's filled 4f levels too high, so their centre is too shallow.", "These states are calculated without spin–orbit coupling, which would split Ba 5p, Lu 4f and Se 4p.", "The remaining notes are on the crystal's structure and ground state.", "r²SCAN+rVV10 puts Cu's and Ag's filled d levels too high, so such a compound's gap is typically 0.6 to 1.1 eV too narrow, and can close."], "values": {"filled_shells": {"Ba 5p": {"electrons_per_atom": 6.0, "centre_eV": -13.17, "lower_mark_eV": -14.0, "upper_mark_eV": -12.3}, "Lu 5d": {"electrons_per_atom": 2.0, "centre_eV": null, "lower_mark_eV": null, "upper_mark_eV": -1.3}, "Lu 4f": {"electrons_per_atom": 14.0, "centre_eV": -4.92, "lower_mark_eV": -5.0, "upper_mark_eV": -4.8}, "Cu 3d": {"electrons_per_atom": 9.8, "centre_eV": -1.96, "lower_mark_eV": -3.4, "upper_mark_eV": -0.8}, "Se 4p": {"electrons_per_atom": 5.0, "centre_eV": -2.91, "lower_mark_eV": -4.7, "upper_mark_eV": -0.9}}, "shares_within_0.3_eV_of_the_valence_band_top_percent": {"Se 4p": 59, "Cu 3d": 35, "Ba 5d": 2, "Lu 5d": 2, "the rest": 2}, "shares_within_0.3_eV_of_the_conduction_band_bottom_percent": {"Lu 5d": 42, "Ba 5d": 41, "Se 4p": 6, "Cu 3d": 5, "the rest": 7}, "shares_of_the_highest_filled_state_percent": {"Se 4p": 65, "Cu 3d": 32, "Ba 5d": 1, "the rest": 1}, "shares_of_the_lowest_empty_state_percent": {"Lu 5d": 42, "Ba 5d": 40, "Cu 3d": 7, "Se 4p": 4, "the rest": 8}}, "structure": {"cell": {"a": 4.102, "b": 13.871, "c": 10.422}, "sites": [["Ba", "4c", 0, 0.2531, 0.25], ["Lu", "4a", 0, 0, 0], ["Cu", "4c", 0, 0.5335, 0.25], ["Se", "4c", 0, 0.9331, 0.25], ["Se", "8f", 0, 0.3667, 0.5572]], "relaxed_in": "r²SCAN+rVV10", "starting_structure": "a calculated one, made by putting other elements into a structure from the Materials Project or the Crystallography Open Database and relaxing it with the learned potential PET-OMat"}, "ground_state": {"method": "r²SCAN+rVV10", "program": "our DFT code", "energy_above_hull_meV_per_atom": 0, "magnetic_order": "none"}, "notes_on_the_results": {"notes": ["Part of Lu 5d lies far down, among the s bands, which pull its lower mark down to −12.9 eV, and can pull its centre too, which comes out at −4.17 eV, so neither is given as a value.", "The highest energy at which Ba 5p holds most of the states is −12.75 eV, with no empty range between that and the next filled states."]}, "run_times": {"this_property": ["Our DFT code, r²SCAN+rVV10 single point with density of states, 2 runs (12 atoms, 147 k-points, 1,176-point k-mesh for the density of states): 70 to 80 s each on 16 vCPUs (Intel Xeon).", "Of these, the runs added for the analysis of the shells (methods run: r²SCAN+rVV10) used 21 vCPU-minutes.", "Of these, the runs added for the analysis of the band edges (methods run: r²SCAN+rVV10) used 19 vCPU-minutes.", "A calculation may also rest on runs that weren't added for it."]}}